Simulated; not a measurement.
{"material": "amorphous Hf₆₁Ti₃₉ oxide", "nominal_atomic_percent": {"Hf": 20.33, "O": 66.67, "Ti": 13.0}, "how_its_cells_were_made": "The learned potential PET-MAD-S 1.6 cooled 6 melts of about 100 atoms (starting temperature 4000 to 4400 K) at 87 to 97 K/ps, with its pressure corrected to DFT's, to 45% of their starting temperature, and then to 300 K in a few ps. VASP, in r²SCAN+rVV10 without spin, then relaxed each glass's atoms and volume at 0 K. Springs kept the hot anions from pairing. So fast a quench leaves more disorder than a real glass has, and the composition may really crystallise or unmix.", "cell": "Number 3 of 6. One cell's values scatter about the glass's.", "atoms_in_the_cell": {"Hf": 21, "O": 68, "Ti": 13}, "structure": {"method": "A learned potential's quench, last relaxed in r²SCAN+rVV10 by our DFT code.", "cubic_cell_side_angstrom": 10.617, "positions_angstrom": {"Hf": [[7.76, 1.28, 1.94], [2.45, 8.6, 10.26], [9.65, 6.92, 1.9], [5.03, 9.74, 4.64], [9.64, 9.75, 0.22], [6.12, 5.22, 5.33], [10.0, 6.78, 5.37], [2.79, 5.02, 4.37], [3.9, 2.5, 6.46], [1.63, 8.72, 2.94], [8.53, 9.48, 3.81], [8.76, 1.34, 8.79], [1.38, 0.71, 8.39], [5.1, 9.6, 1.38], [5.62, 3.87, 8.86], [3.15, 1.95, 0.28], [0.48, 3.92, 6.49], [5.33, 4.02, 1.82], [8.17, 5.77, 7.86], [0.82, 2.23, 3.0], [7.53, 8.79, 7.03]], "O": [[6.52, 5.3, 3.23], [1.48, 4.15, 2.95], [3.7, 2.78, 2.13], [6.73, 10.24, 2.51], [5.72, 5.9, 0.94], [9.27, 10.37, 2.06], [4.58, 3.64, 4.71], [4.75, 5.88, 9.15], [7.66, 3.67, 4.69], [2.73, 9.5, 4.67], [4.27, 6.1, 5.44], [3.21, 8.8, 1.54], [2.49, 7.16, 4.02], [4.63, 3.5, 10.6], [9.2, 8.88, 5.66], [7.3, 3.38, 1.3], [4.89, 1.84, 8.27], [2.68, 0.97, 6.8], [1.02, 5.6, 5.35], [2.07, 2.42, 9.25], [1.58, 1.48, 1.37], [9.4, 5.6, 3.7], [7.0, 7.45, 8.48], [3.71, 5.34, 2.43], [7.94, 7.7, 2.89], [9.4, 4.98, 6.4], [2.93, 0.08, 9.65], [8.02, 0.55, 10.61], [1.0, 8.05, 6.07], [2.82, 7.03, 7.58], [3.92, 4.12, 7.75], [0.4, 0.03, 6.65], [4.45, 8.69, 6.23], [0.66, 0.01, 3.68], [6.05, 2.23, 2.87], [8.18, 1.61, 6.85], [6.89, 9.44, 5.19], [0.88, 9.16, 0.93], [2.33, 3.63, 5.86], [1.67, 4.07, 0.3], [8.27, 0.87, 4.1], [2.5, 6.54, 10.3], [10.48, 0.54, 9.66], [9.46, 7.33, 7.45], [6.6, 4.49, 7.13], [9.18, 7.85, 0.25], [10.32, 8.12, 3.53], [5.19, 8.18, 3.19], [1.06, 6.72, 1.88], [4.56, 8.74, 9.88], [10.49, 2.48, 5.12], [6.44, 8.18, 0.8], [1.13, 9.09, 8.7], [8.9, 9.82, 8.2], [9.71, 2.78, 10.47], [7.41, 2.83, 9.24], [5.06, 0.69, 0.22], [2.44, 1.72, 4.26], [4.93, 1.06, 5.29], [6.27, 10.09, 8.1], [9.37, 2.71, 2.69], [7.37, 6.72, 5.94], [10.55, 2.47, 7.98], [1.29, 4.78, 8.21], [9.57, 4.89, 9.18], [8.89, 5.2, 1.3], [4.26, 0.12, 2.93], [7.09, 5.27, 9.61]], "Ti": [[1.64, 0.28, 5.19], [8.37, 4.05, 10.43], [10.53, 8.92, 7.31], [2.18, 5.41, 1.39], [2.95, 5.64, 8.6], [0.49, 3.62, 9.52], [5.93, 7.01, 9.95], [6.3, 7.05, 2.35], [8.63, 2.18, 5.26], [4.93, 0.1, 9.02], [8.39, 4.28, 2.99], [3.01, 7.68, 5.81], [4.42, 1.83, 3.57]]}}, "density": {"method": "The volume that VASP's r²SCAN+rVV10 gave after the learned potential's quench.", "known_error": "It was 4% from the measured density (root mean square) in 45 oxide glasses and dense films.", "g_per_cm3": 7.57}, "thermal_conductivity": {"method": "Calculated by the harmonic theory of Allen and Feldman, in r²SCAN+rVV10 without spin, by our plane-wave PAW DFT code. That relaxed the cell's atoms again at its volume, to 0.003 eV/Å, and found its force constants by perturbation theory, at 500 eV and Γ. They were interpolated to 4×4×4 wavevectors, with the long-ranged forces of the Born charges. A mode's diffusivity sums its couplings to the others by the heat flux, and we gave that sum's delta function a Gaussian's standard deviation of 1.2 meV, which is four spacings of the lower half of the modes. The modes have Bose–Einstein statistics, and the structure is frozen at every temperature. Anharmonicity, the long free paths of sound waves, any electrons' heat and a film's interfaces are left out.", "known_error": "It usually reads low, and it failed its check on films. For about 55 bulk oxide glasses at room temperature, it gave a median 0.8 of the measured value, and 0.65 to 1.1 for eight in ten. About a quarter of those were measured as diffusivities, which we multiplied by our own heat capacities. For 19 oxide and nitride films the median was 0.8 too, but that range was 0.5 to 1.6, and it predicted the changes between one laboratory's films no better than assuming none. In–Zn and In–Ga–Zn oxides read 0.45 to 0.75, and no oxide of Hf or Zr could be checked. Other temperatures are nearly unchecked, and the cold values can be much lower still, as Si₃N₄'s was at 100 K.", "at_300_k_w_per_m_k": 0.886, "along_x_y_and_z_at_300_k_w_per_m_k": [0.877, 0.896, 0.885], "by_temperature_w_per_m_k": {"100 K": 0.396, "150 K": 0.571, "200 K": 0.709, "250 K": 0.811, "300 K": 0.886, "400 K": 0.982, "500 K": 1.04, "600 K": 1.07}}, "dielectric_response": {"method": "Perturbation theory in r²SCAN+rVV10 by our DFT code, on a shifted 2×2×2 mesh, with the ions' part from the harmonic modes at Γ. One soft mode can dominate that part in a cell.", "known_error": "These weren't themselves checked against measurements. In 356 oxide cells both constants were a median 2% above those of a method in VASP, whose static constant erred by about 25% against measured oxides. That one was 1.6 to 1.8 times too high for five of nine films with much La or Zr, and only 0.4 to 0.6 of the four highest measured constants, those of Nb₂O₅, SrTa₂O₆, LaLuO₃ and a bismuth borate.", "electronic_dielectric_constant": 4.86, "static_dielectric_constant": 30.2, "mean_born_charges_e": {"Hf": 5.22, "O": -2.56, "Ti": 4.98}}, "run_times": ["r²SCAN+rVV10 relaxation, perturbation theory with a field and Allen–Feldman sums in our DFT code (102 atoms): 753 s on 16 vCPUs (AMD EPYC)."]}